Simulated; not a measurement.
{"formula": "AgGa4Al3", "space_group": "C2/m", "property": "plasma frequency and Fermi velocity", "method": {"name": "r²SCAN", "program": "The DFT code and BoltzTraP2 26.3.1", "known_error": "In our tests on 28 metals, its plasma frequencies missed the measured ones by 13% in the median and were mostly too high, most of all in the magnets Fe and FeSn, at 1.7 and 2.6 times the measured."}, "notes": ["BoltzTraP2 interpolated the bands from 8382 irreducible k-points. The sums over the Fermi surface are at 300 K, without spin–orbit coupling. The plasma frequency is Drude's, unscreened. All electrons are taken to have one mean free path λ, which isn't calculated. Correlations that make electrons heavier are left out."], "caution": "The crystal's structure or ground state is in some doubt; see the notes after the results.", "structure": {"cell": {"a": 20.428, "b": 2.906, "c": 4.754, "beta": 103.28}, "sites": [["Ag", "2a", 0, 0, 0], ["Ga", "4i", 0.1216, 0, 0.7837], ["Ga", "4i", 0.2526, 0, 0.7544], ["Al", "2d", 0, 0.5, 0.5], ["Al", "4i", 0.381, 0, 0.714]], "relaxed_in": "r²SCAN", "starting_structure": "a calculated one from the Alexandria database"}, "values": {"plasma_frequency_eV": 9.04, "rms_fermi_velocity_1e5_m_per_s": 12.8, "resistivity_times_mean_free_path_1e-16_ohm_m2": 8.08, "lowest_plasma_frequency_eV": 8.3, "highest_plasma_frequency_eV": 9.69, "resistivity_times_mean_free_path_along_best_axis_1e-16_ohm_m2": 7.06, "resistivity_times_mean_free_path_along_worst_axis_1e-16_ohm_m2": 9.4}, "ground_state": {"method": "r²SCAN", "program": "dft", "energy_above_hull_meV_per_atom": 106, "magnetic_order": "none"}, "notes_on_the_results": {"notes": ["The plasma frequency is 9.69 eV at 15° from the normal to the ab plane, 9.09 along b and 8.30 at 15° from a, with a root mean square of 9.04. On their own k-mesh, these sums have 0.33 states per eV and atom at the Fermi level.", "The resistivity times λ is 7.06 × 10⁻¹⁶ Ω m² at 16° from the normal to the ab plane, 8.10 along b and 9.40 at 16° from a, with a harmonic mean of 8.08.", "The remaining notes are on the crystal's structure and ground state.", "The crystal's relaxation moved far from the starting structure."]}, "run_times": {"this_property": ["r²SCAN single point with band energies, 13 runs (8 atoms, 320 k-points): from 9 s (bands at 320 k-points) to 28 s (bands at 2,095 k-points) on 16 vCPUs (AMD EPYC), summing to 3.9 min.", "BoltzTraP2, band interpolation and Boltzmann transport, 4 runs (8 atoms, 6 bands): from 16 s (180 irreducible k-points) to 77 s (3,162 irreducible k-points) on 4 vCPUs (AMD EPYC), summing to 2.2 min.", "BoltzTraP2, band interpolation and Boltzmann transport (8 atoms, 6 bands, 8,382 irreducible k-points): 3.2 min on 32 vCPUs (Intel Xeon).", "Together these used 2.9 vCPU-hours."]}}